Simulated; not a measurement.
{"material": "amorphous SiO₂/largely crystalline HfO₂ with an oxide layer of 50% In and 50% Nd", "family": "dipole layers between amorphous silica and largely crystalline hafnia", "design": {"dopant": "Nd", "codopant": "In", "share": 50}, "added_cations_1e14_per_cm2": {"In": 3.63, "Nd": 3.63}, "method": "Learned potentials made this structure. NEP89 quenched the two films, and PET-MAD relaxed them, and then, with every mass set to 25 u, melted the middle of the stack at 5000 K, held it at 3200 K for 4.5 ps, cooled it to 1400 K in 9 ps and then to 100 K, and relaxed it. r²SCAN in our DFT code at 500 eV (PAW, Γ point, dipole correction) then relaxed it for up to 12 steps, towards 0.12 eV/Å. Atoms tagged 0 stayed where the potentials put them, and those tagged 2 moved as one body. The undoped stacks' and crystalline oxides' values were calculated beforehand in our DFT code, with the same PAW files. A threshold shift is the vacuum step of a blank, which is the same stack with a layer of HfO₂, less this stack's. The learned potential is poor for open 4f shells, so it melted La in place of Nd, and only the DFT relaxation tells the two apart. There Nd is trivalent, with its 4f electrons held in the core, so their levels are left out of the gap.", "check_against_measurements": "This method missed its check: for six elements, differences between mean shifts were 0.32 V off, where 0.25 was allowed and predicting no change gives 0.44. That supports a large change's direction, and not its size. The other quantities are unchecked. No measured shift was compared for In. No measured shift was compared for Nd.", "limits": "There is no silicon channel, gate metal or fixed charge, and the layer was put at the interface by hand. The potentials have no explicit long-range electrostatics. PET-MAD's energies favour large dipoles more than r²SCAN's do, so it probably exaggerates differences between layers. The slab's free faces can set its gap. The melt's height is fixed by an assumed volume for each oxide, which the added thickness mostly repeats.", "note": "This is one small glass. Its step scatters from glass to glass by 0.6 to 1.2 V, depending on the layer, so only the mean of many is a prediction. A state's shares are as our DFT code divides it among the atoms, and another division would give other shares.", "caution": "Some of these results are doubtful; see the notes after them.", "zero_of_the_shifts": "The blank only adds HfO₂ to HfO₂, which should shift nothing, yet its vacuum step lies 0.26 ± 0.05 V from that of the stack with no layer, for an unknown cause. So the zero of these shifts is unsure by about that much, and those from the blank were mostly more negative than the measured ones.", "threshold_shift_of_all_cells_V": {"mean": -0.443, "standard_error": 0.072, "cells": 127, "mean_from_the_stack_with_no_layer": -0.181}, "r2SCAN": {"vacuum_step_hafnia_less_silica_eV": -1.647, "slab_gap_eV": 3.568, "highest_filled_state_shares": {"O": 0.94, "Si": 0.01, "Hf": 0.03, "In": 0.01, "Nd": 0.0}, "lowest_empty_state_shares": {"O": 0.5, "Si": 0.01, "Hf": 0.29, "In": 0.17, "Nd": 0.02}, "threshold_shift_V": 0.258, "largest_force_left_eV_per_angstrom": 0.099, "dopants": {"In": {"effective_coordination_number": 5.08, "oxygen_bond_angstrom": 2.151, "share_of_its_oxygens_on_Si": 0.4, "share_of_its_oxygens_on_Hf": 0.6}, "Nd": {"effective_coordination_number": 5.06, "oxygen_bond_angstrom": 2.364, "share_of_its_oxygens_on_Si": 0.32, "share_of_its_oxygens_on_Hf": 0.63}}, "Si_O_Si_bridges": 41, "oxygens_on_one_Si": 14, "O_O_bonds": 0}, "structure_from_the_learned_potentials": {"cell_angstrom": [10.5, 10.5, 29.0], "elements": "O O O Si O O Si Si O O O O O O Si O O Si Si O O O Si O O Si Si Si Si O O O Si Si O O O O O O O O O Si O Si O O O O O O Si Si Si O Si O Si O Si O O Si O Si Si O O O O O O O Hf O O O Hf O O O Hf O O O O Hf Hf Hf O Hf Hf Hf O Hf Hf O Hf O Hf Hf O O O Hf Hf O O O O O Hf O O O Hf O O O Hf Hf O Hf O Hf Hf O O O O O O O O O Hf O O O O O O O In O O O In O In O O O O Nd O Nd In O O O Nd Nd", "tags": "00101011101100111000011000001111010101111000110011001100011111110000110021212221121112122211212111211121221221111212221222212111111222112222121211111111111111111111", "positions_angstrom": [[1.993, 1.491, 8.775], [4.124, 2.274, 7.378], [2.338, 9.75, 11.897], [9.264, 4.665, 5.853], [1.457, 1.4, 15.755], [5.684, 2.677, 5.346], [4.936, 8.941, 9.028], [3.887, 4.3, 10.943], [8.403, 0.921, 10.284], [8.797, 4.752, 7.408], [6.987, 6.999, 10.624], [0.792, 5.904, 9.84], [2.145, 7.383, 7.838], [10.11, 0.345, 8.53], [5.967, 6.194, 9.582], [3.283, 3.065, 18.298], [3.587, 3.41, 9.628], [0.971, 0.713, 7.767], [4.201, 2.12, 5.772], [4.209, 0.537, 5.41], [8.827, 8.846, 5.863], [4.733, 3.546, 12.052], [8.721, 10.33, 9.118], [0.707, 1.694, 6.484], [6.186, 9.282, 5.842], [2.077, 8.446, 6.605], [9.853, 7.606, 6.173], [4.667, 9.713, 6.231], [2.564, 1.717, 14.566], [9.073, 4.087, 17.333], [6.694, 4.946, 8.827], [5.438, 7.421, 8.599], [0.854, 7.152, 8.802], [8.641, 2.378, 10.998], [7.365, 2.613, 7.477], [4.706, 5.625, 10.422], [4.688, 10.034, 7.819], [3.556, 8.845, 9.811], [2.353, 7.205, 11.536], [0.97, 8.477, 9.81], [1.187, 9.063, 14.121], [10.065, 7.369, 7.799], [2.804, 2.816, 5.199], [7.881, 3.848, 8.395], [3.842, 8.373, 13.72], [0.058, 2.371, 13.233], [1.689, 9.894, 7.21], [1.978, 3.761, 7.476], [0.281, 5.906, 12.598], [6.058, 9.467, 10.084], [3.549, 8.567, 5.93], [7.71, 10.076, 7.866], [2.623, 9.436, 13.493], [1.394, 5.907, 11.399], [2.926, 2.761, 8.345], [8.186, 3.61, 5.18], [1.425, 3.113, 6.091], [7.524, 9.091, 12.26], [9.284, 5.703, 17.067], [10.085, 2.706, 11.704], [7.274, 8.608, 10.733], [7.561, 2.351, 12.196], [8.652, 8.921, 9.92], [2.29, 8.626, 10.758], [9.304, 6.249, 5.437], [7.235, 2.443, 5.855], [7.643, 9.903, 6.256], [7.726, 0.898, 5.564], [8.558, 3.432, 9.776], [2.418, 4.674, 11.563], [0.268, 4.088, 5.52], [0.856, 7.983, 5.622], [8.301, 4.711, 23.767], [4.238, 8.225, 20.148], [1.756, 2.958, 23.391], [10.147, 3.432, 14.434], [8.298, 1.212, 23.763], [0.285, 9.96, 22.006], [9.671, 8.209, 22.292], [4.55, 1.44, 20.177], [5.476, 3.434, 17.178], [0.283, 2.961, 22.004], [5.08, 7.168, 14.682], [7.133, 1.826, 18.938], [5.968, 8.132, 16.193], [3.008, 9.966, 21.808], [3.564, 8.755, 17.604], [1.757, 9.959, 23.393], [1.757, 6.458, 23.387], [7.008, 6.459, 23.395], [2.085, 6.716, 15.308], [2.085, 2.881, 19.779], [4.423, 8.211, 22.29], [1.967, 7.56, 17.044], [3.051, 8.211, 23.759], [7.354, 10.318, 19.817], [3.517, 6.289, 19.638], [0.65, 9.076, 16.97], [7.004, 2.959, 23.392], [1.684, 2.307, 13.307], [8.73, 3.038, 19.468], [7.393, 6.316, 19.78], [0.608, 1.21, 23.819], [1.921, 0.83, 19.566], [3.052, 4.709, 23.758], [9.671, 1.209, 22.292], [0.125, 2.803, 16.621], [5.86, 8.213, 23.82], [5.533, 2.958, 22.002], [9.406, 6.046, 15.487], [7.028, 4.274, 19.655], [5.696, 10.192, 18.499], [5.408, 3.075, 19.112], [3.01, 6.461, 21.804], [6.645, 6.581, 13.711], [5.536, 6.461, 22.005], [4.418, 1.209, 22.292], [0.61, 4.712, 23.817], [3.257, 5.93, 17.674], [8.259, 9.96, 21.808], [7.006, 9.96, 23.392], [9.669, 4.71, 22.292], [8.302, 8.209, 23.765], [3.663, 4.204, 16.553], [0.61, 8.207, 23.818], [0.337, 6.358, 19.692], [5.469, 8.217, 18.106], [8.414, 9.877, 18.318], [9.422, 1.218, 16.565], [9.253, 1.166, 20.223], [8.231, 6.496, 17.995], [8.258, 6.46, 21.809], [0.286, 6.459, 21.998], [5.859, 4.709, 23.816], [0.298, 2.796, 18.703], [6.589, 1.363, 14.573], [4.422, 4.709, 22.288], [5.857, 1.209, 23.818], [3.004, 2.955, 21.805], [3.05, 1.211, 23.768], [1.77, 4.96, 19.972], [8.255, 2.963, 21.808], [1.818, 7.617, 19.247], [5.538, 9.96, 21.999], [0.808, 5.308, 14.562], [3.229, 0.322, 14.122], [9.446, 4.887, 20.18], [4.359, 4.523, 20.237], [7.842, 0.441, 13.232], [4.644, 5.3, 15.147], [10.478, 10.227, 15.324], [8.49, 9.49, 14.852], [9.744, 7.996, 20.212], [6.908, 8.298, 19.811], [3.736, 2.731, 15.018], [8.668, 7.473, 13.702], [5.541, 6.359, 18.896], [7.195, 0.449, 16.538], [3.613, 10.156, 19.48], [9.877, 0.933, 13.569], [1.624, 4.095, 16.13], [0.253, 6.194, 17.669], [5.876, 3.477, 13.882], [0.132, 9.939, 19.035]]}, "structure_after_r2SCAN": {"cell_angstrom": [10.5, 10.5, 29.0], "elements": "O O O Si O O Si Si O O O O O O Si O O Si Si O O O Si O O Si Si Si Si O O O Si Si O O O O O O O O O Si O Si O O O O O O Si Si Si O Si O Si O Si O O Si O Si Si O O O O O O O Hf O O O Hf O O O Hf O O O O Hf Hf Hf O Hf Hf Hf O Hf Hf O Hf O Hf Hf O O O Hf Hf O O O O O Hf O O O Hf O O O Hf Hf O Hf O Hf Hf O O O O O O O O O Hf O O O O O O O In O O O In O In O O O O Nd O Nd In O O O Nd Nd", "tags": "00101011101100111000011000001111010101111000110011001100011111110000110021212221121112122211212111211121221221111212221222212111111222112222121211111111111111111111", "positions_angstrom": [[1.993, 1.491, 8.775], [4.124, 2.274, 7.378], [2.4, 9.614, 11.927], [9.264, 4.665, 5.853], [1.474, 1.051, 15.569], [5.684, 2.677, 5.346], [4.925, 8.899, 8.998], [3.912, 4.257, 10.949], [8.32, 0.861, 10.259], [8.797, 4.752, 7.408], [7.021, 6.902, 10.504], [0.798, 5.856, 9.777], [2.145, 7.383, 7.838], [10.11, 0.345, 8.53], [5.927, 6.141, 9.52], [3.228, 2.619, 18.027], [3.602, 3.386, 9.628], [0.971, 0.713, 7.767], [4.201, 2.12, 5.772], [4.209, 0.537, 5.41], [8.827, 8.846, 5.863], [4.794, 3.521, 12.034], [8.726, 10.299, 9.101], [0.707, 1.694, 6.484], [6.186, 9.282, 5.842], [2.077, 8.446, 6.605], [9.853, 7.606, 6.173], [4.667, 9.713, 6.231], [2.615, 1.373, 14.416], [9.025, 3.694, 17.028], [6.648, 4.894, 8.771], [5.4, 7.376, 8.545], [0.854, 7.152, 8.802], [8.639, 2.304, 10.963], [7.365, 2.613, 7.477], [4.678, 5.606, 10.397], [4.688, 10.034, 7.819], [3.548, 8.796, 9.779], [2.327, 7.114, 11.485], [0.956, 8.455, 9.823], [1.368, 8.707, 14.14], [10.065, 7.369, 7.799], [2.804, 2.816, 5.199], [7.881, 3.848, 8.395], [3.973, 8.051, 13.578], [0.146, 1.994, 13.029], [1.689, 9.894, 7.21], [1.978, 3.761, 7.476], [0.209, 5.775, 12.473], [6.066, 9.378, 10.055], [3.549, 8.567, 5.93], [7.71, 10.076, 7.866], [2.763, 9.131, 13.463], [1.383, 5.813, 11.332], [2.926, 2.761, 8.345], [8.186, 3.61, 5.18], [1.425, 3.113, 6.091], [7.555, 8.873, 12.193], [9.211, 5.313, 16.794], [10.159, 2.46, 11.545], [7.294, 8.5, 10.644], [7.639, 2.285, 12.23], [8.674, 8.869, 9.863], [2.302, 8.552, 10.742], [9.304, 6.249, 5.437], [7.235, 2.443, 5.855], [7.643, 9.903, 6.256], [7.726, 0.898, 5.564], [8.531, 3.411, 9.788], [2.42, 4.599, 11.567], [0.268, 4.088, 5.52], [0.856, 7.983, 5.622], [8.203, 4.215, 23.529], [4.168, 7.764, 19.908], [1.659, 2.462, 23.153], [10.196, 3.04, 14.222], [8.201, 0.716, 23.524], [0.188, 9.463, 21.767], [9.574, 7.712, 22.054], [4.45, 0.961, 19.922], [5.43, 3.113, 16.962], [0.186, 2.464, 21.766], [5.205, 6.808, 14.493], [7.077, 1.36, 18.671], [6.028, 7.825, 16.013], [2.911, 9.47, 21.57], [3.519, 8.348, 17.379], [1.66, 9.463, 23.155], [1.66, 5.962, 23.148], [6.911, 5.963, 23.156], [2.078, 6.271, 15.111], [2.048, 2.413, 19.518], [4.326, 7.715, 22.051], [1.903, 7.178, 16.812], [2.954, 7.715, 23.521], [7.315, 9.851, 19.56], [3.452, 5.821, 19.427], [0.603, 8.699, 16.851], [6.907, 2.462, 23.153], [1.765, 1.893, 13.109], [8.665, 2.551, 19.222], [7.336, 5.837, 19.533], [0.511, 0.714, 23.581], [1.821, 0.366, 19.319], [2.954, 4.212, 23.519], [9.574, 0.713, 22.054], [0.077, 2.399, 16.415], [5.763, 7.717, 23.581], [5.436, 2.462, 21.763], [9.352, 5.695, 15.223], [6.965, 3.793, 19.424], [5.695, 9.734, 18.233], [5.363, 2.614, 18.841], [2.912, 5.965, 21.565], [6.749, 6.221, 13.526], [5.438, 5.965, 21.767], [4.321, 0.712, 22.053], [0.513, 4.216, 23.579], [3.162, 5.557, 17.48], [8.162, 9.463, 21.57], [6.909, 9.463, 23.153], [9.572, 4.214, 22.054], [8.204, 7.713, 23.527], [3.607, 3.878, 16.349], [0.513, 7.71, 23.58], [0.278, 5.871, 19.441], [5.414, 7.758, 17.913], [8.432, 9.402, 18.114], [9.367, 0.824, 16.316], [9.199, 0.678, 19.984], [8.129, 6.052, 17.732], [8.161, 5.963, 21.571], [0.188, 5.962, 21.759], [5.762, 4.213, 23.578], [0.232, 2.382, 18.49], [6.622, 0.999, 14.475], [4.325, 4.213, 22.049], [5.76, 0.712, 23.58], [2.907, 2.459, 21.566], [2.953, 0.715, 23.529], [1.704, 4.49, 19.727], [8.158, 2.467, 21.569], [1.725, 7.189, 19.044], [5.44, 9.464, 21.76], [0.77, 4.912, 14.364], [3.383, -0.011, 14.13], [9.359, 4.418, 19.932], [4.272, 4.029, 19.997], [7.909, 0.23, 13.095], [4.734, 4.985, 15.04], [10.528, 9.869, 15.176], [8.58, 9.086, 14.677], [9.641, 7.481, 19.986], [6.842, 7.832, 19.567], [3.74, 2.459, 14.813], [8.742, 7.146, 13.453], [5.474, 5.884, 18.681], [7.226, -0.25, 16.271], [3.523, 9.697, 19.202], [9.965, 0.546, 13.326], [1.573, 3.703, 15.962], [0.17, 5.798, 17.421], [5.896, 3.134, 13.875], [0.08, 9.39, 18.931]]}, "notes_on_the_results": {"known_limit": "Where our DFT code holds a lanthanide's 4f shell in the core, it uses pslibrary's PAW files with an added f projector. That projector was set by agreement with VASP, so a repeat in VASP isn't wholly independent. "}, "run_times": ["melt and quench of 2 cells with the learned potential PET-MAD, 64 runs (164 atoms): 2,757 to 4,960 s each on 4 vCPUs (AMD EPYC, Intel Xeon).", "r²SCAN relaxation in our DFT code, 127 runs (164 atoms): 118 to 1,465 s each on 16 vCPUs (AMD EPYC, Intel Xeon).", "HSE06 single point in our DFT code, 4 runs (164 atoms): 840 to 1,235 s each on 16 vCPUs (Intel Xeon)."]}